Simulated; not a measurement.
{"formula": "Co(O2)F2", "space_group": "P2/c", "property": "relaxed structure and formation energy", "method": {"name": "r²SCAN+U+rVV10 (U = 2.3 eV on Co)", "program": "dft", "known_error": "On oxides and halides with a U in our tests, it missed measured formation enthalpies by 0.03 eV per atom and volumes by 2% on average; but in 131 F-rich crystals, r²SCAN+rVV10, mostly without a U, made every volume smaller than the measured one, by 6% on average. Its competing phases and elements may have used any of our builds. Put on one zero, their energies agreed within 0.13 meV per atom in nine of ten, but about one magnetic run in fifty ended in another state."}, "notes": ["The hull is built from a list of measured and predicted phases of these elements, in the same method. Most of those were relaxed by a learned potential and then loosely by DFT, which in a few left the potential's cell as it was.", "The energies of the metals with a U, and of O₂, F₂ and Cl₂, each have a shift that is fitted to measured formation enthalpies.", "In our tests on fluorides of Cr and Co, the method favoured the metal's higher valence by about 0.2 eV per metal atom, which bears on the energy above the hull.", "The formation energy is relative to Co's fitted energy, O₂'s fitted energy and F₂'s fitted energy.", "Our list of phases has no other structure of this formula, so none was compared.", "In our tests on oxides, the gap in r²SCAN with a U missed measured ones by 0.5 eV on average, and was about as often too wide as too narrow.", "r²SCAN+U+rVV10 can choose the wrong magnetic order, or give one to a crystal that really has none."], "caution": "Some of these results are doubtful; see the notes after them.", "structure": {"cell": {"a": 7.969, "b": 3.131, "c": 5.445, "beta": 90.74}, "sites": [["Co", "2e", 0, 0.2495, 0.25], ["O", "4g", 0.4243, 0.1904, 0.2483], ["F", "4g", 0.1196, 0.2508, 0.9192]], "relaxed_in": "r²SCAN+U+rVV10 (U = 2.3 eV on Co)", "before_relaxation": {"source": "a calculated one from the Alexandria database", "space_group": "C2/m", "cell": {"a": 5.562, "b": 3.202, "c": 8.429, "beta": 91.33}, "sites": [["Co", "2a", 0, 0, 0], ["O", "4i", 0.044, 0, 0.5678], ["F", "4i", 0.3293, 0, 0.8876]]}}, "values": {"formation_energy_eV_per_atom": -1.397, "energy_above_hull_meV_per_atom": 8, "band_gap_eV": 2.95, "gap_is_direct": false, "least_direct_gap_eV": 2.96, "density_g_per_cm3": 3.15, "volume_Å3_per_atom": 13.58, "magnetic_order": "ferrimagnetic", "kind_of_order_is_decided_in_this_method": false, "net_moment_μB_per_formula_unit": 3.0, "dimensions_of_bonding": 2, "is_polar": false, "nearest_neighbours_Å": {"O–O": 1.21, "Co–F": 2.04}, "neighbours": {"Co": "6 F (2 at 2.04 and 4 at 2.05 Å) [CoF₆ octahedron, angles 80 to 100°]", "O": "1 O at 1.21 Å", "F": "3 Co (1 at 2.04 and 2 at 2.05 Å)"}, "shortest_distances_of_other_pairs_Å": {"Co–Co": 3.13}, "lowest_mixture_of_other_formulas": [{"formula": "CoF2", "space_group": "P4_2/mnm", "share_of_atoms": 0.6, "formation_energy_eV_per_atom": -2.341, "structure_is_from": "the Materials Project"}, {"formula": "O2", "share_of_atoms": 0.4}], "energy_above_that_mixture_meV_per_atom": 8}, "notes_on_the_results": {"notes": ["A learned potential took the first steps in at least one of the crystal's relaxations, and DFT finished the one that gave this structure. No distortion of lower symmetry was looked for, except any that an order of spins or orbitals brings, so the crystal may be unstable against one.", "The crystal's relaxation began in space group C2/m with 5 atoms in the primitive cell, and didn't keep that symmetry.", "Through its 6 F, Co shares edges with 6 Co. That count leaves out O.", "The strongest bonds, judged by their lengths, form layers and separate O₂ groups, and the shortest contact between those is O–F at 2.95 Å.", "The crystal holds O₂ or O₃ units that are hardly reduced. They gain from oxygen's fitted energy without having reacted, so it looks more stable than it is.", "The magnetic order is undecided, since the orders that were compared may have ended in different structures or states.", "Occupations of the d shells' natural orbitals, out of 1 for each spin, with U = 2.3 eV on Co: Co, majority 1.00 × 5 and minority 1.00 × 2, 0.09 × 2, 0.03.", "The electrons with a U may settle in several states, and this is the lowest that a search found in this cell.", "The band gap runs from the top of the valence bands in the majority spin to the bottom of the conduction bands in the other. Its gap is called direct or indirect in the zone of the magnetic cell, which is twice as large as the crystal's primitive cell and folds its bands."]}, "run_times": {"relaxation_and_ground_state": ["The learned potential PET-OMat, first guess at the structure, which DFT may not use (5 atoms): 7 s on 4 vCPUs (Intel Xeon).", "r²SCAN+U+rVV10 single point, 27 runs: from 3 s (5 atoms, 98 k-points, light settings) to 15 s (5 atoms, 512 k-points, spin-polarised, light settings) on 4 vCPUs, summing to 3.8 min.", "r²SCAN+U+rVV10 single point, 11 runs (spin-polarised, light settings): from 5 s (10 atoms, 144 k-points) to 12 s (20 atoms, 128 k-points) on 16 vCPUs (AMD EPYC), summing to 93 s.", "r²SCAN+U+rVV10 search for the lowest filling of the orbitals, 3 runs (spin-polarised, light settings): from 16 s (20 atoms, 12 k-points) to 37 s (5 atoms, 30 k-points) on 4 vCPUs, summing to 75 s.", "r²SCAN+U+rVV10 search for the lowest filling of the orbitals (20 atoms, 12 k-points, spin-polarised, light settings): 12 s on 16 vCPUs (Intel Xeon).", "r²SCAN+U+rVV10 relaxation, 4 runs (5 atoms, spin-polarised): from 10 s (98 k-points, 2 steps) to 22 s (98 k-points, 11 steps) on 4 vCPUs (AMD EPYC), summing to 60 s.", "r²SCAN+U+rVV10 relaxation, 3 runs (spin-polarised): from 13 s (5 atoms, 576 k-points, 2 steps) to 58 s (20 atoms, 144 k-points, 12 steps) on 16 vCPUs (AMD EPYC), summing to 1.8 min.", "r²SCAN+U+rVV10 single point (20 atoms, 30 k-points, spin-polarised, light settings): 42 s on 4 vCPUs (AMD EPYC).", "r²SCAN+U+rVV10 single point, 54 runs (spin-polarised): from 4 s (10 atoms, 60 k-points, light settings) to 46 s (20 atoms, 24 k-points, light settings) on 16 vCPUs (Intel Xeon), summing to 17 min.", "r²SCAN+U+rVV10 single point, 7 runs (spin-polarised, light settings): from 13 s (10 atoms, 48 k-points) to 4.7 min (20 atoms, 32 k-points) on 4 vCPUs (Intel Xeon), summing to 6.4 min.", "r²SCAN+U+rVV10 relaxation, 2 runs (20 atoms, spin-polarised): 46 s (144 k-points, 2 steps) and 2.1 min (36 k-points, 8 steps) on 16 vCPUs (Intel Xeon).", "r²SCAN+U+rVV10 single point with band energies, 2 runs (20 atoms, 144 k-points, spin-polarised): 22 s (bands at 26 k-points) and 2.2 min (bands at 98 k-points) on 16 vCPUs (Intel Xeon).", "Together these used 7.8 vCPU-hours."]}}